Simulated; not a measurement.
{"reaction": "[Cd(C₂H₅O₇P₂)(H₂O)₄]⁻ ⇌ [Cd(C₂H₄O₇P₂)(H₂O)₄]²⁻ + H⁺", "what": "Loss of a proton from Cd(II) with 1 × 1-hydroxyethane-1,1-diphosphonate, at a net charge of −1", "ligand": {"name": "1-hydroxyethane-1,1-diphosphonate", "as_a_neutral_molecule": "C₂H₈O₇P₂", "SMILES_without_its_movable_protons,_and_with_its_donors_numbered": "[O-:1]P([O-:2])(=[O:3])C(C)([O-:7])P([O-:4])([O-:5])=[O:6]"}, "about": "An equilibrium in water at 25 °C and infinite dilution, of the sort that decides what wet etches, cleans and polishes dissolve and keep in solution. A complex here has one central atom, and is given in its lowest form found, with whatever number of bound waters that has. Ions and ligands are crossed to fill series, so many of these species would really precipitate, polymerise or react further, or form too slowly to be seen, and none of that is considered.", "series": ["Loss of a proton from M(II) with 1 × 1-hydroxyethane-1,1-diphosphonate, at a net charge of −1", "Loss of a proton from Cd(II) with 1 × L, at a net charge of −1", "Loss of a proton from Cd(II) with n × 1-hydroxyethane-1,1-diphosphonate, at a net charge of +1 − 2n", "Loss of a proton from Cd(II) with 1 × 1-hydroxyethane-1,1-diphosphonate, at a net charge of q"], "method": {"solvent": "There are two models of the water, both inside a continuum. The fuller one gives each solute 12 explicit outer waters, beyond any that are bound to its centre. The other has no outer waters. The continuum has no hydrogen bonds, and hydrates small or highly charged ions too weakly, so without outer waters a reaction that neutralises charge is often too favourable by many powers of ten.", "structures": "The learned potential OrbMol-v2, with a cheap continuum and corrections from DFT, searched the number of bound waters, the donors, the protons' places, the shape and the conformation. The lowest forms were then relaxed in B3LYP-D4 by PySCF, in C-PCM water with SMD's radii, with def2-SVP on H to F, def2-TZVP on heavier atoms (less the main groups' f functions), and diffuse functions on N, chalcogens and halogens. They were ranked by their free energy in ωB97M-V, the main method, less 8 kJ/mol for each bound water, which is our estimate of its gain from outer waters. The lowest was given outer waters, as were any close second and any likely form with one or two more bound waters, which may last only among outer ones. The lowest of those was then taken, by that method and the potential's vibrations, or by DFT's own where those were in doubt. It's used in every method. The model with no outer waters uses the form from which that cluster was begun, which needn't be its own lowest. Except under its clusters, a species is described below as it is with no outer waters.", "outer_waters": "The learned potential searched about 250 arrangements of the outer waters on that form, and B3LYP-D4 relaxed the whole of the likeliest cluster in which the solute keeps its protons and ligands. Its vibrations are from one-sided differences of DFT's forces, less the potential's estimate of their anharmonic error. A solute X has the chemical potential of X(H₂O)₁₂, less that of (H₂O)₁₂ at a twelfth of the liquid's concentration. One minimum so stands for the liquid's many arrangements. Bound waters may come off as it relaxes, which leaves more than 12 outer ones, and those further ones are subtracted at water's own chemical potential. The solute's conformation isn't searched again among the waters, so it may keep an inner hydrogen bond that they would really open. A free ligand, or an ion with only water's ligands, usually has the mean of two or three independent searches. Any CCSD(T) value with outer waters is ωB97M-V's, plus what CCSD(T) changes in the reaction without them, in which each proton is for this counted as H₃O⁺ less H₂O. There is none if a species has another form among the waters.", "free_energies": "All methods share the terms for nuclear motion: a rigid rotor with B3LYP-D4's unscaled harmonic vibrations, from differences of its forces, with Grimme's free-rotor entropy for modes under about 100 cm⁻¹. Small imaginary wavenumbers, which waters' nearly free turns often give, count as real. The terms include the spin's multiplicity and the symmetry number, which for a complex and its clusters is that of its donors on the nearest ideal polyhedron, halved if it's chiral and its ligand isn't. A linear complex has the whole molecule's, if that is larger. Other forms, conformers and orbital degeneracy aren't counted. Solutes are at 1 mol/L, and water is the pure liquid.", "energies": "Final energies are single points by PySCF, in the def2-TZVPD basis with density fitting, in SMD's continuum of water at 25 °C, with SMD18's radii for Br and I and at least 2 Å for each metal. Elements past Kr have def2's scalar-relativistic core potentials, and there is no other relativity, no spin–orbit coupling and no counterpoise correction. The second continuum is C-PCM, with 1.2 times the van der Waals radii (1.32 Å for H, and at least 2.4 Å for metals) and no surface tensions. The values in a vacuum are on the same structures. There most ions with two or more negative charges don't bind their last electrons, which only the basis holds in.", "water": "With outer waters, a water molecule's chemical potential is the step from (H₂O)₁₂ to (H₂O)₁₃, by the means of about 16 searches of each. Without them, it's that of one molecule in the continuum, at 55.34 mol/L.", "protons": "With outer waters, the proton's chemical potential is calculated, as the step from (H₂O)₁₂ to H⁺(H₂O)₁₂. Without them it isn't calculated: its hydration free energy is −1112.5 kJ/mol, which Tissandier and colleagues derived from measurements (as given by Kelly, Cramer and Truhlar, J. Phys. Chem. B 111, 408).", "properties": "Charges, spins and Wiberg's bond orders are of ωB97M-V's orbitals in SMD, in intrinsic atomic orbitals that are built on the free atoms' Hartree–Fock orbitals. The frontier levels are that calculation's too, where the lowest empty one is often a diffuse state, and the dipole is about the centre of mass.", "tests": "Of 464 species that were searched again with twice the starts, 13 came out over 14 kJ/mol lower with outer waters, which is 2.5 powers of ten in a constant, and 13 as much higher. The largest fall was 25 kJ/mol. Of 925 searches of outer waters on ions that had several, 1 ended over 25 kJ/mol above their middle one, or the lower of two. Such a stray is left out, but wouldn't be noticed in a complex with a ligand, which nearly always has only one. In 189 reactions with no outer waters, ωB97M-V/def2-QZVPPD was 2.9 kJ/mol from the main method on average (4.2% of their free energies' mean size). In 189 reactions with no outer waters, ωB97M-V by Psi4 was 0.9 kJ/mol from the main method on average (1.3% of their free energies' mean size).", "runs": "The runs below include those on rival forms, whose warnings needn't apply to the forms that are used."}, "results": [{"model": "with 12 outer waters", "equation": "[Cd(C₂H₅O₇P₂)(H₂O)₄]⁻ ⇌ [Cd(C₂H₄O₇P₂)(H₂O)₄]²⁻ + H⁺", "known_error": "Against 183 pKa values of complexes and oxoacids that were measured, or follow from measured constants, ωB97M-V's values with 12 outer waters were 1.6 powers of ten off on average (26% of their mean size), with a mean error of −0.3. The other methods' average misses were: PBE0-D3(BJ) 2.2, r²SCAN-D4 2.6, CCSD(T) 2.1 (on 81). Between like-charged cases that differ only in the ion or the ligand, the 1548 changes were off by 55% of their measured mean size, and 90% of the 1221 of a power of ten or more had the right sign. Within one oxidation state, the 563 changes were off by 80% of their measured mean size, and 85% of the 362 of a power of ten or more had the right sign. The check of ωB97M-V, whose marks were 2 powers of ten, 50% and 85%, was missed. For the 29 with this case's charges, the mean error was +0.0, with a standard deviation of 1.6. For the 7 with this ion, the mean error was −0.4, with a standard deviation of 1.8. For the 4 with this ligand, the mean error was +0.4.", "scatter": "Independent searches of one solute's outer waters scatter by about 6 kJ/mol, which here is a standard deviation of about 1.4 in the value.", "pKa": {"ωB97M-V": 7.8, "PBE0-D3(BJ)": 8.0, "r²SCAN-D4": 7.3}, "agreement": "The 3 methods agree in sign, and span 0.7, or 9% of ωB97M-V's value. They share the structures and the model of the water, whose errors aren't in that spread."}, {"model": "with no outer waters", "equation": "[Cd(C₂H₅O₇P₂)(H₂O)₄]⁻ ⇌ [Cd(C₂H₄O₇P₂)(H₂O)₄]²⁻ + H⁺", "known_error": "Against 184 pKa values of complexes and oxoacids that were measured, or follow from measured constants, ωB97M-V's values with no outer waters were 3.7 powers of ten off on average (61% of their mean size), with a mean error of −1.6. The other methods' average misses were: PBE0-D3(BJ) 3.7, r²SCAN-D4 3.6, LC-ωPBE-D3(BJ) 3.8, CCSD(T) 4.3 (on 98). Between like-charged cases that differ only in the ion or the ligand, the 1583 changes were off by 91% of their measured mean size, and 87% of the 1256 of a power of ten or more had the right sign. Within one oxidation state, the 564 changes were off by 118% of their measured mean size, and 85% of the 363 of a power of ten or more had the right sign. The check of ωB97M-V, whose marks were 2 powers of ten, 50% and 85%, was missed. For the 29 with this case's charges, the mean error was +2.8, with a standard deviation of 2.9. For the 7 with this ion, the mean error was +0.0, with a standard deviation of 1.5. For the 4 with this ligand, the mean error was +0.4.", "pKa": {"ωB97M-V": 10.1, "PBE0-D3(BJ)": 12.7, "r²SCAN-D4": 11.2, "LC-ωPBE-D3(BJ)": 12.7}, "agreement": "The 4 methods agree in sign, and span 2.6, or 26% of ωB97M-V's value. They share the structures and the model of the water, whose errors aren't in that spread.", "in_another_continuum": {"ωB97M-V in C-PCM": 13.5}}], "free_energy's_parts_kJ_per_mol": {"ωB97M-V energy in a vacuum": 1779.5, "ωB97M-V SMD solvation": -564.0, "the protons' cited hydration": -1112.5, "B3LYP-D4 nuclear motion, with spin and symmetry": -45.1, "total with no outer waters": 57.8, "ωB97M-V change to the model with outer waters": -13.3, "total with 12 outer waters": 44.6}, "species": [{"species": "[Cd(C₂H₅O₇P₂)(H₂O)₄]⁻", "spin": "singlet", "coordination_number": 6, "shape": "octahedral", "opposite_each_other": ["H₂O and H₂O", "H₂O and phosphoryl O of C₂H₅O₇P₂", "H₂O and phosphoryl O of C₂H₅O₇P₂"], "bonds_to_the_centre": [{"donor": "phosphoryl O of C₂H₅O₇P₂", "B3LYP-D4_lengths_Å": [2.256, 2.318], "ωB97M-V_bond_orders": [0.14, 0.11]}, {"donor": "H₂O", "B3LYP-D4_lengths_Å": [2.349, 2.355, 2.36, 2.375], "ωB97M-V_bond_orders": [0.11, 0.1, 0.1, 0.1]}], "ωB97M-V_charges_e": {"Cd": 1.58, "C₂H₅O₇P₂": -2.62, "H₂O, on average": 0.01}, "the_ligands'_movable_protons_are_on": {"phosphoryl O": 1, "alcohol O": 1}, "most_positive_proton": {"on": "O", "ωB97M-V_charge_e": 0.431, "B3LYP-D4_bond_length_Å": 0.971}, "ωB97M-V_levels_eV": {"highest filled": -9.239, "lowest empty": 0.532}, "ωB97M-V_dipole_D": 22.69, "ωB97M-V_SMD_solvation_energy_kJ_per_mol": -470.4, "B3LYP-D4_zero_point_energy_kJ_per_mol": 506.7, "symmetry_number": 2, "searched": {"relaxations by the learned potential": 308, "constitutions ranked by DFT": 32, "forms that DFT began to relax": 9}, "other_forms": [{"form": "[Cd(C₂H₅O₇P₂)(H₂O)₅]⁻", "spin": "singlet", "shape": "capped trigonal prismatic", "donors": {"phosphoryl O of C₂H₅O₇P₂": 2, "H₂O": 5}, "the_ligands'_movable_protons_are_on": {"phosphoryl O": 1, "alcohol O": 1}, "free_energy_above_it_with_no_outer_waters_kJ_per_mol": {"ωB97M-V": 12.4, "PBE0-D3(BJ)": 14.8, "r²SCAN-D4": 9.2, "LC-ωPBE-D3(BJ)": 16.9}}, {"form": "[Cd(C₂H₅O₇P₂)(H₂O)₃]⁻", "spin": "singlet", "shape": "trigonal bipyramidal", "donors": {"phosphoryl O of C₂H₅O₇P₂": 2, "H₂O": 3}, "the_ligands'_movable_protons_are_on": {"alcohol O": 1, "phosphoryl O": 1}, "free_energy_above_it_with_no_outer_waters_kJ_per_mol": {"ωB97M-V": 11.8, "PBE0-D3(BJ)": 8.5, "r²SCAN-D4": 14.6, "LC-ωPBE-D3(BJ)": 7.4}}], "B3LYP-D4_harmonic_wavenumbers_cm⁻¹": "39 47 47 57 66 70 78 79 92 105 110 132 156 162 186 200 212 226 229 243 244 256 267 273 286 300 306 322 339 384 399 402 420 423 453 456 474 492 493 504 506 522 540 543 561 624 783 820 900 907 944 984 1006 1020 1038 1078 1101 1116 1130 1150 1340 1381 1433 1443 1576 1579 1582 1592 2880 3037 3120 3141 3210 3593 3748 3749 3751 3805 3806 3825 3828", "B3LYP-D4_atoms_Å": "Cd 0.000 0.000 0.000; O 0.627 2.001 0.986; P 2.027 1.999 1.580; O 2.413 3.520 1.980; O 3.132 1.521 0.677; C 2.007 1.117 3.202; C 3.427 0.973 3.742; O 1.253 1.954 4.107; P 1.101 -0.531 3.084; O 1.212 -1.002 1.618; O -0.343 -0.136 3.449; O 1.734 -1.505 4.053; H 3.930 1.952 3.791; H 3.398 0.543 4.753; H 4.024 0.310 3.100; O -1.899 -0.014 1.382; O -0.620 -2.024 -1.044; O 1.940 0.239 -1.350; O -1.240 1.048 -1.705; H -1.389 -0.084 2.256; H -0.146 -2.778 -0.657; H 2.524 0.694 -0.681; H -0.772 1.827 -2.051; H 0.342 1.596 4.097; H 1.789 3.918 2.611; H -0.381 -2.034 -1.986; H -2.078 1.396 -1.358; H -2.392 -0.844 1.295; H 2.348 -0.626 -1.508", "its_clusters_with_outer_waters": [{"hydrogen_bonds_given_to_the_outer_waters": 6, "hydrogen_bonds_taken_from_them": 10, "ωB97M-V_charge_on_them_e": -0.26, "B3LYP-D4_bonds_to_the_centre_Å": {"phosphoryl O of C₂H₅O₇P₂": [2.281, 2.318], "H₂O": [2.309, 2.376, 2.376, 2.378]}, "ωB97M-V_chemical_potential_less_that_with_no_outer_waters_kJ_per_mol": -51.4}], "the_first_cluster's_B3LYP-D4_atoms_Å": "Cd 0.000 0.000 0.000; O 1.009 1.780 1.089; P 2.182 1.489 2.019; O 2.873 2.873 2.418; O 3.261 0.608 1.441; C 1.525 0.806 3.605; C 2.676 0.442 4.540; O 0.735 1.847 4.224; P 0.367 -0.647 3.297; O 0.614 -1.155 1.869; O -1.022 -0.006 3.446; O 0.652 -1.729 4.328; H 3.325 1.314 4.709; H 2.279 0.107 5.508; H 3.285 -0.367 4.115; O -2.049 0.539 1.076; O -0.874 -1.992 -0.960; O 2.181 -0.310 -0.889; O -0.751 1.199 -1.826; H -1.782 0.364 2.024; H -0.444 -2.748 -0.485; H 2.704 0.040 -0.123; H 0.067 1.574 -2.237; H -0.199 1.602 4.066; H 2.230 3.584 2.716; H -0.662 -2.099 -1.901; H -1.283 1.945 -1.467; H -2.671 -0.183 0.811; H 2.408 -1.280 -0.910; O 1.239 -5.461 2.571; H 1.869 -6.103 2.212; H 1.795 -4.790 3.041; O 2.616 -3.396 3.735; H 1.886 -2.763 4.005; H 3.123 -3.571 4.542; O -3.422 -1.602 0.089; H -2.613 -1.841 -0.416; H -4.092 -1.400 -0.582; O -2.330 2.882 -0.284; H -3.247 3.118 -0.486; H -2.373 2.093 0.309; O 0.500 -3.553 0.719; H 0.669 -4.322 1.312; H 0.557 -2.745 1.294; O -0.233 -1.258 6.884; H -1.029 -0.732 6.659; H 0.147 -1.457 5.995; O 4.066 -2.010 1.774; H 3.737 -1.082 1.757; H 3.563 -2.461 2.490; O 0.962 4.532 3.282; H 0.662 3.736 3.766; H 0.424 4.537 2.455; O -0.086 4.221 0.743; H 0.369 3.345 0.812; H -0.982 3.971 0.437; O 2.869 -2.903 -0.553; H 3.379 -2.649 0.257; H 2.019 -3.237 -0.181; O 1.775 1.756 -2.680; H 1.984 1.544 -3.602; H 2.060 0.970 -2.159; O -2.372 0.239 5.762; H -3.180 -0.289 5.682; H -1.907 0.132 4.890"}, {"species": "[Cd(C₂H₄O₇P₂)(H₂O)₄]²⁻", "spin": "singlet", "coordination_number": 6, "shape": "distorted octahedral", "opposite_each_other": ["H₂O and H₂O", "H₂O and phosphoryl O of C₂H₄O₇P₂", "H₂O and phosphoryl O of C₂H₄O₇P₂"], "bonds_to_the_centre": [{"donor": "phosphoryl O of C₂H₄O₇P₂", "B3LYP-D4_lengths_Å": [2.241, 2.308], "ωB97M-V_bond_orders": [0.14, 0.11]}, {"donor": "H₂O", "B3LYP-D4_lengths_Å": [2.34, 2.353, 2.355, 2.45], "ωB97M-V_bond_orders": [0.11, 0.11, 0.11, 0.08]}], "ωB97M-V_charges_e": {"Cd": 1.57, "C₂H₄O₇P₂": -3.52, "H₂O, on average": -0.01}, "the_ligands'_movable_protons_are_on": {"alcohol O": 1}, "most_positive_proton": {"on": "O", "ωB97M-V_charge_e": 0.431, "B3LYP-D4_bond_length_Å": 0.972}, "ωB97M-V_levels_eV": {"highest filled": -9.085, "lowest empty": 0.599}, "ωB97M-V_dipole_D": 30.05, "ωB97M-V_SMD_solvation_energy_kJ_per_mol": -1034.4, "B3LYP-D4_zero_point_energy_kJ_per_mol": 476.9, "symmetry_number": 2, "searched": {"relaxations by the learned potential": 924, "constitutions ranked by DFT": 84, "forms that DFT began to relax": 20}, "other_forms": [{"form": "[Cd(C₂H₅O₇P₂)(OH)(H₂O)₂]²⁻", "spin": "singlet", "shape": "trigonal bipyramidal", "donors": {"phosphoryl O of C₂H₅O₇P₂": 2, "H₂O": 2, "OH": 1}, "the_ligands'_movable_protons_are_on": {"phosphoryl O": 1, "alcohol O": 1}, "free_energy_above_it_with_no_outer_waters_kJ_per_mol": {"ωB97M-V": 2.2, "PBE0-D3(BJ)": -3.7, "r²SCAN-D4": 5.4, "LC-ωPBE-D3(BJ)": -3.8}}, {"form": "[Cd(C₂H₄O₇P₂)(H₂O)₃]²⁻", "spin": "singlet", "shape": "trigonal bipyramidal", "donors": {"phosphoryl O of C₂H₄O₇P₂": 2, "H₂O": 3}, "the_ligands'_movable_protons_are_on": {"alcohol O": 1}, "free_energy_above_it_with_no_outer_waters_kJ_per_mol": {"ωB97M-V": 2.3, "PBE0-D3(BJ)": -0.4, "r²SCAN-D4": 5.6, "LC-ωPBE-D3(BJ)": -2.3}}], "B3LYP-D4_harmonic_wavenumbers_cm⁻¹": "33 41 43 58 63 67 74 80 103 106 140 153 185 201 216 224 228 242 248 260 269 273 280 297 297 313 323 351 406 409 421 424 445 447 472 476 506 511 529 534 542 566 569 626 632 785 900 924 966 1002 1011 1025 1051 1063 1074 1095 1098 1136 1322 1373 1436 1443 1573 1574 1581 1597 2747 2814 3030 3110 3132 3587 3609 3749 3806 3806 3808 3825", "B3LYP-D4_atoms_Å": "Cd 0.000 0.000 0.000; O 1.596 -1.120 1.106; P 2.546 -2.009 0.267; O 3.060 -1.239 -0.957; O 3.647 -2.619 1.127; C 1.604 -3.514 -0.343; C 2.254 -4.035 -1.632; O 1.734 -4.526 0.687; P -0.221 -3.232 -0.607; O -0.321 -1.861 -1.327; O -0.749 -4.365 -1.470; O -0.886 -3.177 0.778; H 1.844 -5.024 -1.881; H 2.067 -3.360 -2.479; H 3.345 -4.134 -1.507; O -0.155 2.113 0.992; O 1.648 0.869 -1.440; O -1.566 -0.824 1.551; O -1.771 0.441 -1.634; H 2.574 -4.322 1.143; H -1.047 2.298 1.331; H 0.021 2.819 0.348; H 2.270 0.069 -1.340; H 1.331 0.844 -2.356; H -1.384 -1.797 1.301; H -2.472 -0.640 1.260; H -2.645 0.512 -1.217; H -1.668 -0.509 -1.855", "its_clusters_with_outer_waters": [{"hydrogen_bonds_given_to_the_outer_waters": 3, "hydrogen_bonds_taken_from_them": 13, "ωB97M-V_charge_on_them_e": -0.71, "B3LYP-D4_bonds_to_the_centre_Å": {"phosphoryl O of C₂H₄O₇P₂": [2.283, 2.307], "H₂O": [2.305, 2.355, 2.403, 2.406]}, "ωB97M-V_chemical_potential_less_that_with_no_outer_waters_kJ_per_mol": -71.7}], "the_first_cluster's_B3LYP-D4_atoms_Å": "Cd 0.000 0.000 0.000; O 1.676 -0.748 1.359; P 2.738 -1.722 0.812; O 3.271 -1.229 -0.540; O 3.832 -1.982 1.848; C 1.968 -3.407 0.582; C 2.794 -4.223 -0.419; O 2.010 -4.052 1.877; P 0.179 -3.344 0.064; O 0.058 -2.128 -0.890; O -0.150 -4.638 -0.667; O -0.678 -3.128 1.319; H 2.457 -5.268 -0.408; H 2.687 -3.834 -1.439; H 3.860 -4.196 -0.147; O -0.355 1.896 1.261; O 1.901 0.941 -1.135; O -2.000 -0.841 1.034; O -1.266 0.768 -1.831; H 2.833 -3.753 2.306; H -0.523 1.601 2.195; H 0.509 2.374 1.255; H 2.529 0.169 -1.002; H 1.785 1.042 -2.092; H -1.647 -1.763 1.183; H -2.673 -0.936 0.342; H -2.031 1.283 -1.531; H -1.640 -0.058 -2.233; O -0.842 -4.485 -3.300; H -0.567 -4.556 -2.351; H -1.240 -3.597 -3.350; O 5.586 -2.020 -1.638; H 6.055 -1.209 -1.885; H 4.728 -1.709 -1.241; O 2.152 2.899 0.807; H 2.206 3.796 0.442; H 2.185 2.300 0.026; O 5.306 0.198 2.552; H 6.202 -0.015 2.252; H 4.768 -0.594 2.295; O -0.958 -6.759 0.803; H -0.668 -6.015 0.212; H -1.458 -6.286 1.505; O 6.256 -2.942 0.954; H 5.392 -2.642 1.325; H 6.183 -2.671 0.014; O 1.866 -1.838 -2.948; H 1.104 -2.007 -2.349; H 2.558 -1.641 -2.287; O -0.888 0.912 3.741; H -1.850 0.855 3.839; H -0.577 -0.029 3.670; O 0.229 -1.554 3.457; H 0.887 -1.203 2.803; H -0.236 -2.204 2.887; O -1.904 -1.756 -2.647; H -2.757 -2.040 -2.284; H -1.231 -1.996 -1.953; O 1.549 -6.810 2.056; H 0.664 -6.879 1.630; H 1.761 -5.853 1.987; O -2.060 -4.979 2.672; H -2.996 -4.765 2.549; H -1.566 -4.275 2.170"}], "run_times": ["a search by a learned potential (OrbMol-v2, with a cheap continuum), with single points and forces by B3LYP-D4 in C-PCM water in PySCF, 3 runs (25 to 35 atoms): 1,068 to 1,647 s each on 16 vCPUs (AMD EPYC, Intel Xeon).", "relaxation of the likeliest forms by B3LYP-D4 in C-PCM water, in PySCF, 4 runs (25 to 35 atoms): 702 to 3,084 s each on 16 vCPUs (AMD EPYC).", "a search by a learned potential (OrbMol-v2, with a cheap continuum), with single points by B3LYP-D4 in C-PCM water in PySCF (3 atoms): 18 s on 8 vCPUs (AMD EPYC).", "relaxation of the likeliest forms by B3LYP-D4 in C-PCM water, in PySCF (3 atoms): 17 s on 4 vCPUs (AMD EPYC).", "vibrations by B3LYP-D4 in C-PCM water, in PySCF (3 atoms): 5 s on 4 vCPUs (AMD EPYC).", "def2-TZVPD single points in PySCF, in four functionals in SMD water, and in ωB97M-V also in C-PCM and a vacuum, 2 runs (3 to 19 atoms): 11 to 931 s each on 4 vCPUs (AMD EPYC, Intel Xeon).", "def2-TZVPD single points in PySCF, in four functionals in SMD water, and in ωB97M-V also in C-PCM and a vacuum, 11 runs (22 to 32 atoms): 561 to 1,559 s each on 8 vCPUs (AMD EPYC, Intel Xeon).", "def2-TZVPD single points in PySCF, in four functionals in SMD water, and in ωB97M-V also in C-PCM and a vacuum (35 atoms): 1,055 s on 16 vCPUs (AMD EPYC).", "vibrations by B3LYP-D4 in C-PCM water, in PySCF, 3 runs (28 to 32 atoms): 1,007 to 1,357 s each on 32 vCPUs (AMD EPYC, Intel Xeon).", "vibrations by B3LYP-D4 in C-PCM water, in PySCF, 3 runs (25 to 26 atoms): 1,149 to 1,910 s each on 16 vCPUs (AMD EPYC).", "a search of outer waters by a learned potential (OrbMol-v2, with a cheap continuum), 4 runs (64 to 68 atoms): 1,400 to 1,682 s each on 32 vCPUs (AMD EPYC).", "relaxation with outer waters by B3LYP-D4 in C-PCM water, in PySCF, 4 runs (64 to 68 atoms): 1,010 to 2,810 s each on 32 vCPUs (AMD EPYC, Intel Xeon).", "def2-TZVPD single points in PySCF, in three functionals in SMD water, 3 runs (65 to 68 atoms): 1,042 to 2,971 s each on 60 vCPUs (AMD EPYC, Intel Xeon).", "vibrations with outer waters by B3LYP-D4 in C-PCM water, in PySCF, 10 runs (64 to 65 atoms): 2,862 to 3,946 s each on 32 vCPUs (AMD EPYC, Intel Xeon).", "a search by a learned potential (OrbMol-v2, with a cheap continuum), with single points by B3LYP-D4 in C-PCM water in PySCF (28 atoms): 462 s on 16 vCPUs (AMD EPYC).", "a search for forms with more bound waters by a learned potential (OrbMol-v2, with a cheap continuum), with single points by B3LYP-D4 in C-PCM water in PySCF (31 atoms): 169 s on 8 vCPUs (AMD EPYC).", "def2-TZVPD single points in PySCF, in three functionals in SMD water (64 atoms): 1,485 s on 32 vCPUs (AMD EPYC)."]}